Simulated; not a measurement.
{"material": "amorphous Ba₀.₈Y₀.₂O₁.₁ on GaN", "family": "amorphous insulators on GaN and silicon carbide", "design": {"channel": "GaN", "host": "Ba", "guest": "Y", "share": 0.2, "nitrogen": 0}, "what": "band alignment of amorphous Ba₀.₈Y₀.₂O₁.₁ on GaN(0001)", "method": "The line-up is the mean of 10 stacks in r²SCAN, and the insulator's edges are the median of 6 vibrating cells in dielectric-dependent PBE0. All were quenched with the learned potential PET-MAD. The channel's edges are HSE06's, with spin–orbit coupling. The code is our DFT code, but for the channel's lattice and spin–orbit shift and the permittivity, which are VASP's. The interfaces are abrupt, with no interlayer. A stack has a gap if r²SCAN gives it over 0.3 eV at its one k-point. The others are averaged in, and the barriers are unsound if they are the majority. VASP is version 6.6.1, in our patched build r9 for the channel, and our patched build r10 for the permittivity. Stacks and cells of the glass are tested by their structures, with limits of our own, and those that fail are left out of the means. A stack fails if no chain of bonds leads through its insulator, if it holds a molecule of N₂, or if it partly crystallised. A cell of the glass fails for either of the last two reasons, and also counts as partly crystallised if neighbouring cations' bond-order vectors q₆ overlap by over 0.5 on average. One with a bond between two anions is also run in r²SCAN on 2×2×2 k-points, and fails unless it has a gap of at least 0.5 eV there. Any that fail several tests are counted under only one. The method's own check against measurements was made without these tests. In 1 of the 6 cells of the glass that count, the relaxation stopped with a force of over 0.1 eV/Å left. The largest is 0.12 eV/Å. PET-MAD gives forces in two ways, as the gradient of its energy and by a quicker direct prediction, which needn't agree with it. The glass alone was quenched with the gradient. The stacks, and the glasses in the method's own check against measurements, were quenched with the direct forces. On average, the middles of the stacks' films are 83% as dense as the glass. The optical permittivity is from r²SCAN in VASP.", "check_against_measurements": {"summary": "Barriers for holes were compared with 18 photoemission values from three groups, mostly of simple oxides on GaN. A change of insulator within one group's values was 0.63 eV off, against 1.03 eV for predicting no change, but among the metal oxides alone it was hardly better than predicting no change. Barriers for electrons failed the same check (1.6 eV off, no better than no change), and oxynitrides, the interface's own dipole and the other properties are unchecked.", "properties": {"barrier for holes": {"bar": "missed, with an error in a change of 0.63 eV, where 0.5 was allowed and predicting no change gives 1.03", "least_change_taken_as_resolved": "0.65 eV"}}, "failed": {"barrier for electrons": "an error in a change of 1.63 eV, against a bar of 0.50 and 1.60 for predicting no change"}}, "known_limit": "Against 12 measured cases on GaN and SiC, ten of this method's conduction edges were within about 0.8 eV, as often high as low. MgO's was about 3 eV too low, and that of an oxide of Al and Ti 1.5 eV too high. So a change in the barrier for electrons between insulators was no better than predicting none.", "caveats": ["By our own rule, a cell is partly crystallised if its cations' strongest Bragg peak is over half a perfect crystal's. Glassy ones have 0.15 to 0.4 of it, and some lie between.", "The hybrid's gaps of these glasses can miss those of real films by about 2 eV either way. Silica's is 9.9 eV against a measured 8.9 (Afanas'ev and Stesmans, 2000), and MgO's barriers on GaN are 2.3 eV for holes and 0.1 for electrons, against a measured 1.2 and 2.8 (Supardan and colleagues, 2019)."], "percent_of_stacks_with_a_gap": 100.0, "channel_gap_ev": 3.154, "values": {"electron_barrier_ev": 1.121, "hole_barrier_ev": -0.125, "insulator_gap_ev": 4.15, "density_g_cm3": 5.09, "optical_permittivity": 3.6}, "standard_errors_of_sampling": {"electron_barrier_ev": 0.123, "hole_barrier_ev": 0.078, "insulator_gap_ev": 0.094, "density_g_cm3": 0.103, "optical_permittivity": 0.061}, "tests_of_the_structures": {"stacks": {"calculated": 10, "passed": 10}, "cells_of_the_glass": {"calculated": 6, "passed": 6}}, "definitions": "The barrier for holes is the channel's valence edge less the insulator's, and that for electrons is the insulator's conduction edge less the channel's. By our own rule, the glass's valence edge passes over one filled level for every 20 anions, which in oxides usually puts it 0.2 to 0.7 eV under the highest, and with nitrogen can put it further. Its conduction edge passes over up to as many empty levels that are spread over fewer than ten atoms.", "run_times": ["r²SCAN and HSE06 on the channel's crystal in our DFT code (4 atoms): 11 s on 16 vCPUs (Intel Xeon).", "melt and quench of the insulator on the channel with PET-MAD, 10 runs (282 atoms): 935 to 1,796 s each on 16 vCPUs (AMD EPYC, Intel Xeon).", "r²SCAN relaxation of the stack in our DFT code, 10 runs (372 atoms): 709 to 2,861 s each on 16 vCPUs (Intel Xeon).", "melt, quench and vibrations of the glass with PET-MAD, on its energy's gradient, 6 runs (84 atoms): 2,294 to 2,409 s each on 4 vCPUs (AMD EPYC).", "r²SCAN relaxation of the glass in our DFT code, 6 runs (84 atoms): 245 to 556 s each on 16 vCPUs (AMD EPYC, Intel Xeon).", "levels of the glass in our DFT code, once with HSE06 and twice with dielectric-dependent PBE0, 6 runs (84 atoms): 212 to 540 s each on 16 vCPUs (AMD EPYC)."]}